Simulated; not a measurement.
{"formula": "NaCuO", "space_group": "I4/mmm", "property": "vacancy", "of": {"defect": "Na vacancy", "charge": 0}, "method": {"name": "r²SCAN supercell, relaxed in a fixed cell", "program": "dft", "known_error": "In 25 pure metals the vacancy's energy was 0.3 eV from the measured one on average and up to 1.1 eV off, and five vacancies other than O's in compounds with a gap were 0.2 to 1.1 eV too low; no alloy or metallic compound was checked, and of magnetic compounds only two oxides, whose O vacancies were 0.3 and 0.9 eV too high."}, "notes": ["It is in a supercell of 96 atoms that repeats every 12.4 Å.", "In the compound the chemical potential of Na is at most its element's, and wherever it is lower, the vacancy costs less by as much.", "Only the neutral defect was calculated, though in a crystal with a gap a charged one may cost less.", "The remaining notes are on the crystal's structure and ground state.", "r²SCAN puts Cu's and Ag's filled d levels too high, so such a compound's gap is typically 0.8 to 1.5 eV too narrow, and can close."], "caution": "Some of these results are doubtful; see the notes after them.", "values": {"formation_energy_with_its_atom_put_in_its_element_eV": 2.87, "the_same_with_no_atom_moved_eV": 3.22, "element_as": "bcc Na (space group Im-3m)", "change_of_net_moment_muB": null}, "structure": {"cell": {"a": 8.748, "c": 4.665}, "sites": [["Na", "8i", 0.3268, 0, 0], ["Cu", "8h", 0.3511, 0.3511, 0], ["O", "8j", 0.2052, 0.5, 0]], "relaxed_in": "r²SCAN", "starting_structure": "a measured one from the Crystallography Open Database"}, "ground_state": {"method": "r²SCAN", "program": "dft", "energy_above_hull_meV_per_atom": 0, "magnetic_order": "none"}, "notes_on_the_results": {"notes": ["Relaxing moves the nearest atoms: 4 O by 0.16 Å outwards on average.", "It has no moment in this cell, where both spins share an odd number of electrons equally, though a lone vacancy would have at least one unpaired. The crystal's gap in r²SCAN is 1.67 eV, and the vacancy leaves 1.0 holes in the valence band or near it. Electrons or holes crowd the band of so small a cell, and an estimate of that, 0.03 eV, has been taken off the energy.", "Many real oxides, nitrides and halides trap a hole on one or two anions beside a cation's vacancy, and a functional without exact exchange tends to spread it. So such a vacancy's empty levels may lie much deeper in the gap, and nothing here shows that it is a shallow acceptor.", "A learned potential (PET-OMat) gave DFT its first guess, and found no other low minimum by pushing the atoms around this vacancy."]}, "run_times": {"this_property": ["The learned potential PET-OMat, relaxations of a supercell with a vacancy (95 atoms, 1 defect position): 93 s on 16 vCPUs (AMD EPYC).", "r²SCAN relaxation in a fixed cell, 2 runs (9 k-points): 60 s (96 atoms, 5 steps) and 74 s (95 atoms, 4 steps) on 16 vCPUs (Intel Xeon).", "r²SCAN single point, 4 runs (95 atoms): from 39 s (9 k-points) to 2.2 min (9 k-points, spin-polarised) on 16 vCPUs (Intel Xeon), summing to 5.3 min.", "r²SCAN single point, 2 runs (12 atoms): 23 s (72 k-points) and 51 s (128 k-points) on 4 vCPUs (Intel Xeon).", "Together these used 2.5 vCPU-hours.", "Its runs, timed or not, include those on the perfect crystal, but not any shared ones behind its element's energy."]}}